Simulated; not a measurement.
{"formula": "BaCu2Te2", "space_group": "Pnma", "property": "Bader charges", "method": {"name": "r²SCAN+rVV10, with Bader's analysis of the density", "program": "our DFT code", "known_error": "In our tests on over 100 crystals, our DFT code's and VASP's mean charges of an element differed by 0.01 e in the median, and by about 0.3 e at most, in perchlorates, where our DFT code's match a calculation with all the electrons."}, "notes": ["A Bader charge is not an oxidation state: in a salt it's usually smaller, and in an alloy it also counts how the atoms share the space.", "Our own script averages the atoms' charges, and gives any maximum of the density on a bond between two like atoms of a non-metal or metalloid to those atoms.", "The values leave out spin–orbit coupling.", "The remaining notes are on the crystal's structure and ground state.", "r²SCAN+rVV10 puts Cu's and Ag's filled d levels too high, so such a compound's gap is typically 0.6 to 1.1 eV too narrow, and can close.", "With spin–orbit coupling a gap in r²SCAN+rVV10 is usually too narrow, so it needn't be nearer the real one than the gap without."], "caution": "The crystal's structure or ground state is in some doubt; see the notes after the results.", "values": {"mean_charges_e": {"Ba": 1.36, "Cu": 0.15, "Te": -0.83}, "mean_basin_volumes_Å3": {"Ba": 26.8, "Cu": 16.0, "Te": 34.0}}, "structure": {"cell": {"a": 10.025, "b": 4.42, "c": 11.434}, "sites": [["Ba", "4c", 0.242, 0.25, 0.1772], ["Cu", "4c", 0.0542, 0.25, 0.887], ["Cu", "4c", 0.0749, 0.25, 0.4558], ["Te", "4c", 0.3401, 0.25, 0.4613], ["Te", "4c", 0.4765, 0.25, 0.8307]], "relaxed_in": "r²SCAN+rVV10", "starting_structure": "a calculated one from the Materials Project"}, "ground_state": {"method": "r²SCAN+rVV10", "program": "our DFT code", "energy_above_hull_meV_per_atom": 16, "magnetic_order": "none"}, "notes_on_the_results": {"notes": ["The remaining notes are on the crystal's structure and ground state.", "Learned potentials relaxed some other structures of this formula and put them higher, and DFT didn't calculate them, so one may still be lower.", "The ground state's band edges weren't searched for again with spin–orbit coupling, so its gap with that may be too wide."]}, "run_times": {"this_property": ["Our DFT code, r²SCAN+rVV10 single point with Bader charges (20 atoms, 84 k-points): 20 s on 16 vCPUs (AMD EPYC)."]}}